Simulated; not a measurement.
{"formula": "LiTlBr4", "space_group": "I-4", "property": "effective masses", "method": {"name": "r²SCAN+rVV10 without spin–orbit coupling or phonons, as the bare bands' conductivity masses, averaged over each edge's carriers at 300 K", "program": "The DFT code and BoltzTraP2 26.3.1", "known_error": "In our tests against HSE06 with spin–orbit coupling, r²SCAN's mean masses were 8% off for the electrons of 12 semiconductors and 13% off for the holes of nine, which were mostly too light."}, "notes": ["A carrier's mass is the harmonic mean over directions.", "The distance to the next band is the least at one k-point, among the states within 0.1 eV of the edge.", "Spin–orbit coupling on its heavy atoms can change the masses markedly.", "The remaining notes are on the crystal's structure and ground state.", "The gap of a halide in r²SCAN+rVV10 is typically 25 to 35% too narrow, by our tests.", "With spin–orbit coupling a gap in r²SCAN+rVV10 is usually too narrow, so it needn't be nearer the real one than the gap without."], "structure": {"cell": {"a": 5.722, "c": 11.48}, "sites": [["Li", "2a", 0, 0, 0], ["Tl", "2c", 0, 0.5, 0.25], ["Br", "8g", 0.2712, 0.2455, 0.1196]], "relaxed_in": "r²SCAN+rVV10", "starting_structure": "a calculated one from the Alexandria database"}, "values": {"electron_mass_mₑ": 0.57, "electron_masses_by_direction_mₑ": {"in the ab plane": 0.49, "along c": 0.9}, "electron_density_of_states_mass_mₑ": 0.55, "effective_density_of_conduction_states_at_300_K_per_cm3": 1e+19, "conduction_bottom_at": "Γ", "distance_to_the_next_conduction_band_eV": 3.53, "hole_mass_mₑ": 2.1, "hole_masses_by_direction_mₑ": {"in the ab plane": 2.1, "along c": 2.1}, "hole_density_of_states_mass_mₑ": 6.0, "effective_density_of_valence_states_at_300_K_per_cm3": 3.7e+20, "valence_top_at": "Γ", "distance_to_the_next_valence_band_eV": 0.0}, "ground_state": {"method": "r²SCAN+rVV10", "program": "dft", "energy_above_hull_meV_per_atom": 25, "magnetic_order": "none"}, "notes_on_the_results": {"notes": ["Three bands meet at the valence top, to within 5 meV.", "The remaining notes are on the crystal's structure and ground state.", "Another structure of this formula, one built by analogy with a form of LiGaBr₄, in space group P2_1/c, lies 6 meV per atom below the crystal."]}, "run_times": {"this_property": ["r²SCAN+rVV10 single point with band energies, 3 runs (6 atoms, 4×4×4 k-mesh): from 9 s (bands at 1 k-point) to 13 s (bands at 44 k-points) on 4 vCPUs (Intel Xeon), summing to 34 s.", "r²SCAN+rVV10 single point with band energies, 4 runs (6 atoms, 4×4×4 k-mesh): from 7 s (bands at 320 k-points) to 10 s (bands at 264 k-points) on 16 vCPUs, summing to 33 s.", "BoltzTraP2, band interpolation and Boltzmann transport (6 atoms, 5 bands, 584 irreducible k-points): 17 s on 4 vCPUs (Intel Xeon).", "Together these used 12 vCPU-minutes."]}}